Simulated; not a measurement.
{"formula": "Zr2Co3", "space_group": "Immm", "property": "electric field gradients and quadrupole couplings", "method": {"name": "r²SCAN", "program": "dft", "known_error": "In our tests on 74 crystals, none a known magnet or with a U, 83 quadrupole couplings lay typically 10% from the measured ones, but small ones can be far off, and in four salts with nearly degenerate d orbitals Fe's Mössbauer splittings were mostly 1.6 to 3 times too large."}, "notes": ["The gradients are for atoms at rest. Vzz is the tensor's principal value of largest size. A coupling is the size of eQVzz/h, for the isotope's tabulated quadrupole moment Q (Stone, IAEA, INDC(NDS)-0833, 2021). A site's number counts its element's sites in the structure's order.", "The gradients are those of the magnetic state, whose order, uneven filling of the orbitals or slight distortion can give a site a gradient or an asymmetry that the structure's symmetry forbids. Where it makes a site's atoms differ, the largest is given. An NQR line leaves out the hyperfine field of that order, which would split it.", "The remaining notes are on the crystal's structure and ground state.", "r²SCAN puts the magnetic metals Cr, Fe and Co too low in energy beside many of their compounds, so one that has been made can seem unstable, most of all where that element is among its competing phases.", "r²SCAN can give a metal moments that are too large, or that the real one lacks, and can choose the wrong order."], "caution": "Some of these results are doubtful; see the notes after them.", "values": {"sites": {"Zr": {"Vzz_1e21_V_per_m2": -4.16, "asymmetry": 0.02, "isotope": "91Zr", "quadrupole_coupling_size_MHz": 17.7, "highest_NQR_line_MHz": 5.31}, "Co1": {"Vzz_1e21_V_per_m2": 2.85, "asymmetry": 0.07, "Vzz_axis": "at 87° to its shortest bond (to Co)", "isotope": "59Co", "quadrupole_coupling_size_MHz": 29.0, "highest_NQR_line_MHz": 6.2}, "Co2": {"Vzz_1e21_V_per_m2": -3.85, "asymmetry": 0.48, "Vzz_axis": "towards a neighbouring Co", "isotope": "59Co", "quadrupole_coupling_size_MHz": 39.1, "highest_NQR_line_MHz": 8.18}}}, "structure": {"cell": {"a": 3.774, "b": 5.184, "c": 7.876}, "sites": [["Zr", "4i", 0, 0, 0.2997], ["Co", "2b", 0, 0.5, 0.5], ["Co", "4g", 0, 0.2576, 0]], "relaxed_in": "r²SCAN", "starting_structure": "a calculated one from the Alexandria database"}, "ground_state": {"method": "r²SCAN", "program": "dft", "energy_above_hull_meV_per_atom": 100, "magnetic_order": "antiferromagnetic"}, "notes_on_the_results": {"notes": ["By Löwdin's projections, Co1's d orbitals hold 7.70 electrons, and dxy + dx²−y² − (dxz + dyz)/2 − dz² is −0.12, with z along the axis of Vzz; Co2's d orbitals hold 7.85 electrons, and dxy + dx²−y² − (dxz + dyz)/2 − dz² is +0.02, with z along the axis of Vzz. These counts move charge from anions to cations, so they compare only between sites with like neighbours, and to about 0.03 electron. A positive imbalance makes Vzz more positive, but uneven p orbitals, which aren't counted, often outweigh it.", "At Zr, a coarser mesh of k-points may change the gradient by up to a quarter, or by 0.04 × 10²¹ V/m² where it is small.", "The remaining notes are on the crystal's structure and ground state.", "In its magnetic order, a distortion strains the crystal by up to 1.1% and shifts atoms by up to 0.01 Å, which is averaged out in the structure that is given."]}, "run_times": {"this_property": ["r²SCAN single point with electric field gradients, 2 runs (10 atoms, spin-polarised): 34 s (1,152 k-points) and 3.0 min (2,904 k-points) on 16 vCPUs.", "r²SCAN single point (10 atoms, 540 k-points, spin-polarised): 19 s on 16 vCPUs (AMD EPYC).", "Together these used 62 vCPU-minutes."]}}